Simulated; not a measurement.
{"film": "amorphous SiOCN with 11% H", "guest": "Au", "charge": "0", "method": "Plane-wave PAW DFT in our DFT code, at Γ, in fixed periodic cells with one added atom of the guest. Many starts were proposed by a learned potential, and r²SCAN found every structure here, with a cutoff of 330 eV, coarse grids and a held total spin. Energies are single points at those structures, with a free spin and the program's search for lower electronic states, in r²SCAN, r²SCAN+rVV10 and PBEsol at 570 eV, and in HSE06 and DD-PBE0 at 510 eV. (The cutoffs are smooth, and the program's warnings quote their upper ends, 10% higher.) Another method may prefer another site, spin or path than r²SCAN's. DD-PBE0 is PBE0 with 1/ε∞ of exact exchange, here 0.36. A full shell with a wide gap was tested for a magnetic state only in r²SCAN. There is no spin–orbit coupling, and no thermal or zero-point term. A cell's highest filled and lowest empty Kohn–Sham levels are given where they lie at the guest, shifted for its images, which can put them outside the gap.", "cells": "The film is modelled by 5 periodic cells, with no surface, which were chosen from 12 for a low energy and a wide gap. Each was built from chosen groups, with no dangling bond, by Wooten, Winer and Weaire's bond switching on our own rough springs, at a chosen 2.25 g/cm³, so its chemistry is assumed, and a deposited film has more defects. The learned potential PET-MAD-S 1.6 then relaxed each, with or without a brief anneal, and kept whichever of 40 or more local disturbances lowered it, and r²SCAN+rVV10 relaxed it to zero stress. This record uses 3 of them.", "check_against_measurements": "This film and charge haven't been checked. In the method's main check, which it missed, singly charged ions' barriers in SiO₂ and As₂Se₃ were about a quarter too low. Six looser comparisons were from 56% too low to 31% too high, and four disputed or doubtful measurements were missed by factors of 2 to 9.", "known_errors": "Cells' barriers scatter by a median 21% of their mean. A missed chain leaves a barrier too high, and a missed site too low. Searched twice as hard from another seed, 11 barriers under 2.8 eV moved by a mean of 7% (37% at worst). Higher ones are usually too high: 11 moved by a mean of 12% (39% at worst), mostly downwards. The RPA, at r²SCAN's structures, differed from 113 full shells' barriers by a mean of 4%, and VASP's r²SCAN from 14 barriers by 1%. In cells four times as large, 9 barriers at charge +1 moved by a mean of 1.4%, and 3 other saddles weren't found again. Real films have rarer and deeper traps, and other defects, than a few small cells do.", "film_alone": {"atoms_in_a_cell": {"Si": 40, "O": 40, "N": 18, "C": 10, "H": 14}, "density_g_per_cm3": 2.35, "r²SCAN_permittivity_at_Γ_as_a_median_of_three_cells": {"static": 4.79, "optical": 2.75}, "gap_at_Γ_eV": {"r²SCAN": 4.75, "r²SCAN+rVV10": 4.66, "PBEsol": 4.15, "HSE06": 5.63, "DD-PBE0": 7.36}}, "definitions": "A cell's barrier is the highest top on the lowest chain of hops found that takes the guest from its lowest site to a site at least 10 Å away, and counts from the lowest site. The search, in r²SCAN, pulled the guest from the low sites in many directions, ran elastic bands between some of them, converged the saddles that mattered, and relaxed to both sides of each. The other methods were run only at the first site and r²SCAN's one or two highest tops, so they can miss their own highest. It's that atom's own barrier, with no field and no other defect. The charge is the whole cell's, and the barrier has no correction for its images. The film's strain energy is that of its atoms as they stand, with the guest taken away, over the untouched film. Its lasting change compares the last site with the first, each emptied and relaxed. Two of the film's atoms count as bonded up to 0.33 Å over their covalent radii's sum, unless both are Si, Ge, B or P and they share two or more N, O or C neighbours. A bond is listed as broken or made only if their distance also changes by over 0.5 Å, and a metal's contacts with metals, Si or Ge aren't listed.", "this_charge's_mean_energy_over_the_stablest_at_mid-gap_eV": {"r²SCAN": 0.4, "HSE06": 0.17}, "mean_barrier_eV": {"r²SCAN": 1.58, "r²SCAN+rVV10": 1.55, "PBEsol": 1.46, "HSE06": 1.54, "DD-PBE0": 1.53}, "methods_spread_percent_of_r²SCAN's": 8, "methods_agree_on_the_cells'_order": true, "rates": {"about": "log₁₀ of the rate a second of such a move, from each method's mean barrier, with an assumed prefactor of 10¹³ a second, no field, and the film and the charge unchanged. An error of 0.2 eV is 1.5 powers of ten at 400 °C.", "100 °C": {"r²SCAN": -8.3, "r²SCAN+rVV10": -7.9, "PBEsol": -6.7, "HSE06": -7.8, "DD-PBE0": -7.7, "r²SCAN's_slowest_and_fastest_cells": [-19.6, -0.3]}, "400 °C": {"r²SCAN": 1.2, "r²SCAN+rVV10": 1.4, "PBEsol": 2.1, "HSE06": 1.5, "DD-PBE0": 1.5, "r²SCAN's_slowest_and_fastest_cells": [-5.1, 5.6]}}, "by_cell": {"cell 1": {"search": "173 pulls and 19 bands met 47 sites and 12 converged saddles, in 6,043 force calls, of which the last 3,889 gained little or nothing.", "barrier_eV": {"r²SCAN": 1.35, "r²SCAN+rVV10": 1.31, "PBEsol": 1.23, "HSE06": 1.25, "DD-PBE0": 1.19}, "r²SCAN": {"lowest_site": {"film's_bonds_changed": {"broken": {"Si–C": 1}}, "neighbours_Å": "C 2.10, Si 2.30", "guest's_Bader_charge_e": -0.42, "cell's_moment_μB": 1.0, "guest's_Hirshfeld_moment_μB": 0.38, "highest_filled_level": {"over_the_film's_valence_edge_eV": 1.95, "share_on_the_guest": 0.35}, "lowest_empty_level": {"over_the_film's_valence_edge_eV": 3.09, "share_on_the_guest": 0.35}, "film's_strain_energy_eV": 3.41, "atoms_within_3.6_Å_of_the_guest_xyz": "C 1.56 0.24 1.38; Si 0.46 1.18 -1.92; H 2.45 -0.11 0.85; H 1.39 -0.38 2.26; O 2.09 -1.49 -1.64; H -1.04 -1.98 2.12; O 0.20 0.15 -3.18; Si 1.64 1.99 1.90; O -1.29 2.82 0.81; O -2.33 -2.17 -0.55; O 2.03 1.66 -2.12; C -0.36 2.84 -1.82; H -2.06 -0.67 2.72; N 0.06 -3.40 -0.75; Si -0.18 3.58 -0.09; C -2.07 -1.72 2.39"}, "highest_top": {"distance_from_the_lowest_site_Å": 4.0, "film's_bonds_changed_since_then": {"made": {"Si–C": 1}}, "neighbours_Å": "none (the nearest is H at 2.34)", "guest's_Bader_charge_e": -0.04, "cell's_moment_μB": 1.0, "guest's_Hirshfeld_moment_μB": 0.58, "highest_filled_level": {"over_the_film's_valence_edge_eV": 1.91, "share_on_the_guest": 0.5}, "lowest_empty_level": {"over_the_film's_valence_edge_eV": 2.82, "share_on_the_guest": 0.5}, "film's_strain_energy_eV": 0.58, "atoms_within_3.6_Å_of_the_guest_xyz": "H -1.53 1.31 1.19; H -0.11 2.13 -1.02; H -0.42 -2.33 -0.12; N -0.85 1.53 1.94; C 0.59 -2.76 -0.11; O 2.81 0.12 0.64; O 2.16 -0.80 -1.76; N -0.22 3.00 -0.49; Si 0.13 2.82 1.22; O -2.94 -1.07 -0.28; Si 1.54 -2.33 -1.68; O -2.98 1.42 -0.37; O -0.07 -2.10 2.76; Si 3.41 -0.20 -0.90"}, "hops": [{"top_eV": 0.86, "neighbours_at_the_top_Å": "C 2.39, Si 2.39", "next_site_eV": 0.64, "neighbours_there_Å": "N 2.39, Si 2.50", "guest_moves_Å": 1.5, "film's_largest_move_Å": 1.7}, {"top_eV": 1.35, "neighbours_at_the_top_Å": "none (the nearest is H at 2.34)", "next_site_eV": 0.48, "neighbours_there_Å": "O 2.62", "guest_moves_Å": 5.4, "film's_largest_move_Å": 0.9}, {"top_eV": 0.63, "top_is": "a site with next to no barrier beside it", "neighbours_at_the_top_Å": "none (the nearest is H at 2.32)", "next_site_eV": 0.46, "neighbours_there_Å": "N 2.45", "guest_moves_Å": 4.6, "film's_largest_move_Å": 0.3, "lesser_sites_passed": 1}], "film's_bonds_changed_at_the_end": {"made": {"Si–C": 1}}, "lasting_change_in_the_film_eV": 0.0}}, "cell 2": {"search": "148 pulls and 7 bands met 32 sites and 6 converged saddles, in 4,300 force calls, of which the last 3,692 gained little or nothing.", "barrier_eV": {"r²SCAN": 0.98, "r²SCAN+rVV10": 0.93, "PBEsol": 0.94, "HSE06": 1.08, "DD-PBE0": 1.04}, "r²SCAN": {"lowest_site": {"film's_bonds_changed": "none", "neighbours_Å": "H 2.24, N 2.33", "guest's_Bader_charge_e": -0.1, "cell's_moment_μB": 1.0, "guest's_Hirshfeld_moment_μB": 0.66, "highest_filled_level": {"over_the_film's_valence_edge_eV": 1.19, "share_on_the_guest": 0.56}, "lowest_empty_level": {"over_the_film's_valence_edge_eV": 2.56, "share_on_the_guest": 0.56}, "film's_strain_energy_eV": 0.13, "atoms_within_3.6_Å_of_the_guest_xyz": "H -0.18 -2.21 -0.35; H 1.52 0.17 -1.69; N 1.21 -0.42 1.94; H 2.07 0.09 1.75; Si 0.12 0.53 2.93; O -1.30 -0.23 2.87; N -0.49 -3.18 -0.52; N 2.35 0.12 -2.30; N -0.09 2.23 2.70; O 3.04 1.70 -0.34"}, "highest_top": {"distance_from_the_lowest_site_Å": 7.3, "film's_bonds_changed_since_then": "none", "neighbours_Å": "O 2.31", "guest's_Bader_charge_e": -0.02, "cell's_moment_μB": 1.0, "guest's_Hirshfeld_moment_μB": 0.56, "highest_filled_level": {"over_the_film's_valence_edge_eV": 1.96, "share_on_the_guest": 0.5}, "lowest_empty_level": {"over_the_film's_valence_edge_eV": 2.86, "share_on_the_guest": 0.49}, "film's_strain_energy_eV": 0.24, "atoms_within_3.6_Å_of_the_guest_xyz": "O 0.75 1.10 -1.89; H -2.00 1.09 0.72; H 1.41 -1.05 1.92; O -0.78 -1.92 1.65; H 2.40 0.14 1.15; H -1.98 1.29 -1.40; C -2.62 0.32 1.19; Si -1.56 -0.66 2.37; H -2.88 -0.39 0.39; C 2.46 -0.77 1.76; Si 2.04 0.21 -2.41; O 3.04 0.11 -1.09; O 2.07 -2.48 -0.63; O -0.44 0.12 3.28; Si -0.31 1.88 -2.90; H 2.25 2.67 -0.06; C -1.87 2.25 -1.93"}, "hops": [{"top_eV": 0.24, "neighbours_at_the_top_Å": "Si 3.01", "next_site_eV": 0.02, "neighbours_there_Å": "N 2.29", "guest_moves_Å": 2.4, "film's_largest_move_Å": 0.6}, {"top_eV": 0.38, "neighbours_at_the_top_Å": "none (the nearest is H at 2.84)", "next_site_eV": 0.27, "neighbours_there_Å": "N 2.54", "guest_moves_Å": 3.3, "film's_largest_move_Å": 0.3}, {"top_eV": 0.98, "neighbours_at_the_top_Å": "O 2.31", "next_site_eV": 0.32, "neighbours_there_Å": "none (the nearest is H at 2.28)", "guest_moves_Å": 7.8, "film's_largest_move_Å": 0.1, "lesser_sites_passed": 3}], "film's_bonds_changed_at_the_end": "none", "lasting_change_in_the_film_eV": 0.0}}, "cell 3": {"search": "4 paths that a learned potential proposed, 395 pulls (10 of them drawing together atoms of the film that had lost a bond) and 37 bands met 48 sites and 9 converged saddles, in 12,637 force calls, until nothing was left to try.", "barrier_eV": {"r²SCAN": 2.41, "r²SCAN+rVV10": 2.39, "PBEsol": 2.22, "HSE06": 2.3, "DD-PBE0": 2.38}, "r²SCAN": {"lowest_site": {"film's_bonds_changed": {"broken": {"Si–C": 1}}, "neighbours_Å": "C 2.11, Si 2.30", "guest's_Bader_charge_e": -0.43, "cell's_moment_μB": 1.0, "guest's_Hirshfeld_moment_μB": 0.31, "highest_filled_level": {"over_the_film's_valence_edge_eV": 1.11, "share_on_the_guest": 0.3}, "lowest_empty_level": {"over_the_film's_valence_edge_eV": 2.33, "share_on_the_guest": 0.3}, "film's_strain_energy_eV": 2.25, "atoms_within_3.6_Å_of_the_guest_xyz": "C -0.44 -0.93 -1.84; Si -0.73 1.69 1.37; H -0.62 -1.98 -1.59; H -1.34 -0.51 -2.29; O 2.36 -0.71 -1.80; Si 1.08 -0.64 -2.81; O -0.62 1.07 2.91; O -0.04 3.11 0.92; O -2.50 1.60 -1.39; O -2.25 2.26 1.12"}, "highest_top": {"distance_from_the_lowest_site_Å": 1.6, "film's_bonds_changed_since_then": {"made": {"Si–C": 1}}, "neighbours_Å": "C 2.28", "guest's_Bader_charge_e": -0.11, "cell's_moment_μB": 1.0, "guest's_Hirshfeld_moment_μB": 0.66, "highest_filled_level": {"over_the_film's_valence_edge_eV": 1.85, "share_on_the_guest": 0.59}, "lowest_empty_level": {"over_the_film's_valence_edge_eV": 3.19, "share_on_the_guest": 0.56}, "film's_strain_energy_eV": 0.7, "atoms_within_3.6_Å_of_the_guest_xyz": "C -0.62 1.74 -1.34; H -1.63 1.41 -1.56; Si -0.84 2.71 0.52; H -0.58 -2.12 1.90; O 2.01 0.79 -2.03; O -0.72 2.06 2.03; Si 0.56 1.01 -2.76; H -0.56 2.78 -1.72; O 0.74 0.20 3.24; O -3.19 -0.65 1.07; Si -0.71 0.99 3.30; O 3.41 -0.35 0.85"}, "hops": [{"top_eV": 2.41, "neighbours_at_the_top_Å": "C 2.28", "next_site_eV": 1.81, "neighbours_there_Å": "N 2.37", "guest_moves_Å": 10.3, "film's_largest_move_Å": 1.8, "lesser_sites_passed": 4}], "film's_bonds_changed_at_the_end": {"made": {"Si–C": 1}}, "lasting_change_in_the_film_eV": 0.0}}}, "run_times": ["further relaxations at one charge, in r²SCAN at the searches' cutoff, in our DFT code, 3 runs (123 atoms): 84 to 111 s each on one H100.", "a stretch of the search for hops, in r²SCAN at the searches' cutoff, in our DFT code, 5 runs (123 atoms): 685 to 1,268 s each on one H100.", "bands that could complete a lower chain, in r²SCAN at the searches' cutoff, in our DFT code, 2 runs (123 atoms): 74 to 116 s each on one H100.", "single points in r²SCAN, with the search for lower states, in our DFT code, 6 runs (122 to 123 atoms): 76 to 469 s each on 8 vCPUs (AMD EPYC 9755).", "single points in r²SCAN, then r²SCAN+rVV10, then PBEsol, with the search for lower states, in our DFT code, 6 runs (123 atoms): 196 to 255 s each on 8 vCPUs (AMD EPYC 9755).", "single points in HSE06, then DD-PBE0, with the search for lower states, in our DFT code, 6 runs (123 atoms): 24 to 31 s each on one H100.", "relaxations of the film with the guest taken out, in r²SCAN at the searches' cutoff, in our DFT code, 3 runs (122 atoms): 112 to 295 s each on 4 vCPUs (AMD EPYC 9755).", "searches for saddles and their ends with a learned potential, and not DFT, 2 runs (123 atoms): 36 to 125 s each on one shared H100.", "saddles from proposed paths, in r²SCAN at the searches' cutoff, in our DFT code (123 atoms): 62 s on one H100."]}